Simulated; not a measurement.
{"formula": "YBiS3", "space_group": "P2_1/m", "property": "Seebeck coefficient against doping and temperature", "of": {"carriers": "electrons"}, "method": {"name": "Boltzmann equation at a constant relaxation time, on r²SCAN's bands with spin–orbit coupling and without rVV10", "program": "The DFT code and BoltzTraP2 26.3.1", "known_error": "In our only tests with gaps over 1 eV in r²SCAN, on three oxides and TiCoSb, whose gaps reach 2.2 eV, it fell short of all 14 measured coefficients, typically by a third. Our checks add no k-points between the lines that a note describes, so a value can occasionally be off by several times what they show, above all where many bands cross near an edge, as in a supercell."}, "notes": ["Each mass is that of one parabolic band with as many electrons and the same conductivity or Seebeck coefficient.", "While one sign of carrier conducts, the coefficient depends on how the relaxation time changes with energy, and not on its length. The second set of values has scattering in proportion to the density of states, which in doped crystals missed measurements by more, nearly always falling short, and sometimes had the wrong sign.", "The highest power factor is sought among the dopings of 10¹⁷ to 10²¹ per cm³ that give the coefficient the carriers' own sign, and leave the Fermi level within 0.5 eV of the gap.", "Doping only moves the Fermi level in the static crystal's bands, which is crude at 10²¹ per cm³. Phonon drag and polarons are left out, and whether the crystal can be so doped or so heated isn't calculated.", "The remaining notes are on the crystal's structure and ground state.", "Without spin–orbit coupling, the gap in r²SCAN+rVV10 of a compound of Pb, Bi or Po can be far wider than the real one, as it is in PbTe and Bi₂Te₃.", "With spin–orbit coupling a gap in r²SCAN+rVV10 is usually too narrow, so it needn't be nearer the real one than the gap without."], "caution": "Some of these results are doubtful; see the notes after them.", "values": {"net_doping_per_cm3": [1e+18, 1e+19, 1e+20, 1e+21], "seebeck_coefficient_microvolt_per_K": {"300 K": [-588, -391, -200, -53], "600 K": [-669, -471, -275, -93], "900 K": [-708, -510, -313, -120]}, "seebeck_coefficient_with_scattering_by_density_of_states_microvolt_per_K": {"300 K": [-555, -358, -178, -36], "600 K": [-647, -449, -255, -76], "900 K": [-687, -490, -293, -103]}, "seebeck_coefficient_by_axis_microvolt_per_K": {"best conducting": {"300 K": [-586, -388, -199, -61], "600 K": [-676, -478, -283, -105], "900 K": [-719, -521, -324, -131]}, "second": {"300 K": [-599, -401, -207, -32], "600 K": [-656, -457, -258, -55], "900 K": [-680, -482, -283, -79]}, "third": {"300 K": [-532, -334, -137, -17], "600 K": [-596, -398, -201, -31], "900 K": [-626, -440, -243, -70]}}, "conductivity_over_relaxation_time_1e18_per_ohm_m_s": {"300 K": [0.025, 0.24, 2.3, 21], "600 K": [0.022, 0.22, 2.2, 20], "900 K": [0.021, 0.21, 2.0, 19]}, "conductivity_over_relaxation_time_by_axis_1e18_per_ohm_m_s": {"best conducting": {"300 K": [0.051, 0.51, 4.7, 47], "600 K": [0.046, 0.46, 4.6, 47], "900 K": [0.046, 0.45, 4.5, 45]}, "second": {"300 K": [0.021, 0.21, 2.0, 17], "600 K": [0.019, 0.18, 1.8, 14], "900 K": [0.016, 0.16, 1.5, 12]}, "third": {"300 K": [0.0018, 0.017, 0.14, 0.39], "600 K": [0.00093, 0.0092, 0.082, 0.35], "900 K": [0.00063, 0.0062, 0.057, 0.31]}}, "undoped_seebeck_coefficient_microvolt_per_K": {"900 K": 46}, "undoped_seebeck_coefficient_with_scattering_by_density_of_states_microvolt_per_K": {"900 K": 426}, "undoped_seebeck_coefficient_by_axis_microvolt_per_K": {"best conducting": {"900 K": -406}, "second": {"900 K": 350}, "third": {"900 K": 904}}, "undoped_conductivity_over_relaxation_time_1e18_per_ohm_m_s": {"900 K": 0.0007}, "undoped_conductivity_over_relaxation_time_by_axis_1e18_per_ohm_m_s": {"best conducting": {"900 K": 0.001}, "second": {"900 K": 0.0008}, "third": {"900 K": 0.00026}}, "undoped_carriers_of_each_sign_per_cm3": {"900 K": 1.6e+16}, "fermi_level_above_the_conduction_band_bottom_eV": {"300 K": [-0.12, -0.06, 0.01, 0.16], "600 K": [-0.29, -0.17, -0.04, 0.16], "900 K": [-0.47, -0.29, -0.11, 0.14]}, "conductivity_mass_in_electron_masses": {"300 K": [1.1, 1.1, 1.2, 1.3], "600 K": [1.3, 1.3, 1.3, 1.4], "900 K": [1.4, 1.4, 1.4, 1.5]}, "seebeck_mass_in_electron_masses": {"300 K": [2.1, 2.1, 2.1, 1.8], "600 K": [1.9, 1.9, 1.9, 1.7], "900 K": [1.8, 1.8, 1.7, 1.5]}, "highest_power_factor_over_relaxation_time_1e10_W_per_m_K2_s": {"300 K": 9.7, "600 K": 22, "900 K": 31}, "doping_at_that_power_factor_per_cm3": {"300 K": 2e+20, "600 K": 4e+20, "900 K": 5e+20}, "seebeck_coefficient_at_that_power_factor_microvolt_per_K": {"300 K": -152, "600 K": -160, "900 K": -174}, "gap_of_these_bands_eV": 1.52}, "structure": {"cell": {"a": 7.118, "b": 3.995, "c": 9.071, "beta": 90.48}, "sites": [["Y", "2e", 0.0751, 0.25, 0.1959], ["Bi", "2e", 0.4149, 0.25, 0.8017], ["S", "2e", 0.096, 0.25, 0.6577], ["S", "2e", 0.4174, 0.25, 0.3399], ["S", "2e", 0.7824, 0.25, 0.9899]], "relaxed_in": "r²SCAN+rVV10", "starting_structure": "a calculated one from the Alexandria database"}, "ground_state": {"method": "r²SCAN+rVV10", "program": "dft", "energy_above_hull_meV_per_atom": 53, "magnetic_order": "none"}, "notes_on_the_results": {"notes": ["The bands have a gap of 1.52 eV, against a gap of 1.85 eV without spin–orbit coupling.", "Within 0.3 eV of their bottom, the conduction bands have minima at a point near k = (0, 0.05, 0.5) (2 valleys). Here k is in the reciprocal axes of the conventional cell. Valleys with a barrier of under 15 meV between them count as one. Where two bands cross, the interpolation can make the crossing look like a valley.", "The sums count the calculated bands' states within 1.2 eV of the band edges, with BoltzTraP2's limit on the Fermi function's argument (fd._FD_XMAX) set to 60. For the second set, our script finds the mean squared velocity at each energy in bins of 0.005 meV, on up to eight randomly shifted k-meshes.", "BoltzTraP2 interpolated the bands from 881 k-points that symmetry leaves distinct, and misses further points near the edges by about 1 meV. The crystal's lattice planes lie up to 9.1 Å apart, so each k-point near a band edge was put on a line of 12 across the zone, at right angles to those planes. As a check, the sums were repeated with lines of half as many, and with a Fourier series that is smoother from one line to the next, each time with other random shifts. That changes the given tables of Seebeck coefficients and conductivities by 2% or less, with a coefficient's size taken as at least 86 μV/K and at most 500.", "The undoped values hang on the gap, and the coefficient above all on the assumption that electrons and holes have the same relaxation time. At 900 K they hold only for a perfect crystal, since a real one's defects can outnumber so few carriers. At 300 and 600 K so few carriers cross the gap that they aren't given.", "The values without an axis are for grains of all orientations side by side. In so low a symmetry the axes are the conductivity's principal ones, which are found anew at each doping and temperature. It can conduct under 5% as well along the third as it does at best, so the coefficient there is of little use."]}, "run_times": {"this_property": ["r²SCAN single point, 2 runs (10 atoms): 6 s (40 k-points) and 15 s (144 k-points) on 4 vCPUs (AMD EPYC).", "r²SCAN single point with band energies (10 atoms, 40 k-points, bands at 96 k-points): 7 s on 16 vCPUs (AMD EPYC).", "r²SCAN single point with band energies (10 atoms, 40 k-points, bands at 27 k-points): 10 s on 4 vCPUs (AMD EPYC).", "r²SCAN+SOC single point with band energies, 4 runs (10 atoms, 40 k-points): from 8 s (bands at 29 k-points) to 59 s (bands at 241 k-points) on 16 vCPUs, summing to 99 s.", "r²SCAN+SOC single point with band energies, 2 runs (10 atoms, 40 k-points): 79 s (bands at 232 k-points) and 81 s (bands at 231 k-points) on 16 vCPUs (Intel Xeon).", "BoltzTraP2, band interpolation and Boltzmann transport, 3 runs (10 atoms, 8 bands): from 18 s to 34 s (both of those: 881 irreducible k-points) on 4 vCPUs (AMD EPYC), summing to 82 s.", "BoltzTraP2, band interpolation and search for valleys (10 atoms, 8 bands, 424 irreducible k-points): 12 s on 4 vCPUs (AMD EPYC).", "Together these used 79 vCPU-minutes."]}}